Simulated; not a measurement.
{"formula": "NaAg2IrCl8", "space_group": "P2/m", "property": "orbital make-up of the electronic states", "method": {"name": "r²SCAN+rVV10, with Löwdin's projections of the states", "program": "our DFT code", "known_error": "In our tests on 61 crystals, our DFT code and VASP agreed within 0.05 eV on a centre and 1 point on a share nine times in ten, but another choice of orbitals often changes a share by 10 to 60% of itself, and typically moves a centre by 0.1 eV, or by 0.3 for an early metal's d and 0.7 for a metal's p."}, "notes": ["Our DFT code projects the states on free atoms' orbitals, made orthogonal by Löwdin's method, and our own script averages over energy, so counts and shares are approximate.", "A shell's centre is the mean energy of the middle 80% of its filled states, over all its element's atoms, and its marks are the means around their 10% and 90% points. Its count includes its share of the bonds, so a formally empty shell has one too.", "Energies are from the Fermi level, and states are counted down to −12 eV, or −17 for Cl 3p. A shell may have gaps between its marks, so its centre is a mean and needn't be a level. Weight in a distant band can pull a mark far out, and the centre too.", "Densities of states are of both spins, and are converged to about 5%, except beside narrow peaks and in dips. Those at the Fermi level are averaged over about 0.1 eV, so beside a steep edge they take in its tail.", "The rest of the states lies in shells that aren't named, such as most elements' outer s, or in no orbital, as between the atoms. Most metals' empty p shells aren't projected on, so their neighbours' counts and shares take in part of that weight.", "These states are calculated without spin–orbit coupling, which would split Ir 5d.", "The remaining notes are on the crystal's structure and ground state.", "Without a U, r²SCAN+rVV10 can turn an insulating oxide or halide with moments into a metal.", "The magnetic orders were compared without spin–orbit coupling, which is strong on Ir, and can change which is lowest.", "r²SCAN+rVV10 can give a metal moments that are too large, or that the real one lacks, and can choose the wrong order."], "caution": "The crystal's structure or ground state is in some doubt; see the notes after the results.", "structure": {"cell": {"a": 5.967, "b": 7.615, "c": 6.586, "beta": 113.12}, "sites": [["Na", "1a", 0, 0, 0], ["Ag", "2k", 0, 0.2395, 0.5], ["Ir", "1b", 0, 0.5, 0], ["Cl", "2m", 0.2601, 0, 0.7408], ["Cl", "2n", 0.2136, 0.5, 0.7718], ["Cl", "4o", 0.26, 0.2863, 0.2255]], "relaxed_in": "r²SCAN+rVV10", "starting_structure": "a calculated one from the Alexandria database"}, "values": {"filled_shells": {"Ag 4d": {"electrons_per_atom": 9.7, "centre_eV": -2.8, "lower_mark_eV": -4.4, "upper_mark_eV": -1.0}, "Ir 5d": {"electrons_per_atom": 7.2, "centre_eV": -2.91, "lower_mark_eV": -5.3, "upper_mark_eV": -0.2}, "Cl 3p": {"electrons_per_atom": 5.4, "centre_eV": -2.82, "lower_mark_eV": -5.1, "upper_mark_eV": -0.8}}, "states_at_the_fermi_level_per_eV_per_atom": 0.54, "mean_states_per_eV_per_atom_in_ranges_from_the_fermi_level": {"−1.5 to 0 eV": 0.9, "−0.3 to 0 eV": 0.95, "0 to 0.3 eV": 0.39, "0 to 1.5 eV": 0.11}, "shares_at_the_fermi_level_percent": {"Cl 3p": 51, "Ir 5d": 31, "Ag 4d": 16, "the rest": 2}, "states_at_the_fermi_level_per_eV_per_atom_of_its_element": {"Ag 4d": 0.52, "Ir 5d": 2.02, "Cl 3p": 0.41}}, "ground_state": {"method": "r²SCAN+rVV10", "program": "our DFT code", "energy_above_hull_meV_per_atom": 21, "magnetic_order": "ferromagnetic", "kind_of_order_is_decided_in_this_method": false}, "notes_on_the_results": {"notes": ["Within 1.5 eV of the Fermi level the density of states, per eV and atom and averaged over about 0.1 eV, is highest (1.36) at −1.40 eV. Within 1.5 eV of the Fermi level it is lowest (0.000) at the upper end of that range.", "The remaining notes are on the crystal's structure and ground state.", "The magnetic order is undecided, since the lowest states are too close to rank with confidence.", "Spin–orbit coupling takes the ground state's density of states at the Fermi level from 0.54 to 0.68 per eV per atom.", "Spin–orbit coupling takes the ground state's largest spin moment from 0.38 to 0.18 μB."]}, "run_times": {"this_property": ["Our DFT code, r²SCAN+rVV10 single point with density of states (12 atoms, 210 k-points, 1,188-point k-mesh for the density of states, spin-polarised): 2.7 min on 16 vCPUs (Intel Xeon)."]}}